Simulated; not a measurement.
{"material": "AuAl₂ on β-Ga₂O₃(001)", "family": "contacts to zinc oxide and gallium oxide", "design": {"semiconductor": "beta-Ga2O3", "face": "(001)", "contact": "AuAl2"}, "name": "AuAl₂ on β-Ga₂O₃(001)", "semiconductor": "beta-Ga2O3", "semiconductor_face": "(001)", "contact": "AuAl2", "contact_structure": "fluorite type", "contact_space_group": "Fm-3m", "spin": "none, so any magnetic order is left out", "terminating_element": null, "segregated_element": null, "method": "Periodic cells of alternating semiconductor and contact, each with two interfaces and its own orientation of the contact, which takes the strain. The learned potential PET-MAD chose each cell's endings and arrangement. The DFT code then relaxed all but the semiconductor's middle in r²SCAN (PAW, 480 eV). A barrier joins r²SCAN's Fermi level to the bulk's HSE06 band edges through the electrostatic potential in that middle. It and the interface energy are means of the cell's two interfaces. The interface energy is against the bulk semiconductor and the strained contact, whose strain energy is the learned potential's, at the chemical potentials given, which are in the middle of any range that is left free, and against the pure element for any added atoms. That with no reservoir has each cell at the potentials that favour it least, of those that the two crystals allow. A relaxation has settled once its forces are under 0.12 eV/Å and the next step promises under 0.03 eV, or once they are under 0.35 eV/Å and two steps have gained under 0.03 eV.", "check_against_measurements": {"summary": "This method failed its comparison with measurements on such contacts. Against published electron barriers of 28 contacts on ZnO and β-Ga₂O₃, it was 0.57 eV off (root mean square), and 0.28 eV too low on average. The difference between two contacts was 0.75 eV off, which is worse than the 0.25 eV of predicting none, as it makes barriers vary with the metal far more than measured ones do. Compounds and interface energies are unchecked. That comparison came before the search was made to favour stoichiometric faces, and a rerun of most of its cases was still worse than predicting none. The calculated gaps of ZnO and β-Ga₂O₃ are only 2.50 and 4.19 eV, against a measured 3.35 (as quoted in Allen's thesis, University of Canterbury, 2008) and 4.88 (as quoted by Mock et al., Physical Review B 96, 245205, 2017), so hole barriers are probably too low. So these values are this method's, and aren't known to be a real contact's.", "properties": {}}, "notes": ["every interface is clean and at 0 K; the search lets the outer 3 to 4 Å of each crystal mix, which for a reactive metal can take up most or all of the contact, as that may be only 11 Å thick", "the search is short and can miss the lowest arrangement, and the barriers have no image lowering or band bending", "the k-mesh is shifted to leave out the zone's centre, so states at a band's very edge aren't sampled; a negative barrier means that the Fermi level lies in the band, and its size is rough", "in choosing the cells, any more or less O than a stoichiometric face has was priced at whichever end of the semiconductor's range of chemical potentials favours it least"], "caution": "Some of these results are doubtful; see the notes after them.", "electron_barrier_eV": 0.03, "hole_barrier_eV": 4.16, "hse06_band_gap_eV": 4.19, "interface_energy_J_per_m2": -2.36, "interface_energy_with_no_reservoir_J_per_m2": -0.03, "values_are": "means over the cells", "cells_without_a_result": 0, "barrier_standard_error_eV": 0.27, "barrier_standard_error_is": "from the 0.27 eV by which such a contact's cells usually scatter", "chemical_potentials_against_the_elements_eV": {"Ga": -2.61, "O": -1.74, "Au": -0.73, "Al": -0.36}, "cells": [{"contact_face": "(100)", "contact_strains_percent": [2.0, 1.1], "area_angstrom2": 74.5, "formula": "Al39Au16Ga64O107", "electron_barrier_eV": 0.03, "hole_barrier_eV": 4.16, "interface_energy_J_per_m2": -2.36, "rough_electron_barriers_at_the_semiconductors_upper_and_lower_faces_from_the_field_in_its_middle_eV": [-0.14, 0.19], "k_mesh": [4, 2, 1], "largest_force_eV_per_angstrom": 0.048, "relaxation_settled": true, "thickest_mixed_layer_angstrom": 0.6, "contact_atoms": 55, "contact_atoms_over_3.6_angstrom_from_the_semiconductors": 30, "structure_from_the_learned_potential": {"lattice_angstrom": [[-6.077, 0.0, 0.0], [0.0, -12.256, 0.0], [-0.038, 0.893, 37.518]], "species": ["Al", "Al", "Al", "Al", "Al", "Al", "Al", "Al", "Au", "Au", "Au", "Au", "Al", "Al", "Al", "Al", "O", "O", "Al", "Al", "Al", "Al", "O", "O", "O", "O", "O", "O", "O", "O", "Ga", "Ga", "O", "Ga", "O", "Ga", "O", "Ga", "O", "Ga", "Ga", "Ga", "O", "O", "O", "O", "O", "O", "O", "O", "Ga", "Ga", "Ga", "Ga", "O", "O", "O", "O", "Ga", "Ga", "Ga", "Ga", "O", "O", "O", "O", "O", "O", "O", "O", "Ga", "Ga", "Ga", "Ga", "O", "O", "O", "O", "Ga", "Ga", "Ga", "Ga", "O", "O", "O", "O", "O", "O", "O", "O", "Ga", "Ga", "Ga", "Ga", "O", "O", "O", "O", "Ga", "Ga", "Ga", "Ga", "O", "O", "O", "O", "O", "O", "O", "O", "Ga", "Ga", "Ga", "Ga", "O", "O", "O", "O", "Ga", "Ga", "Ga", "Ga", "O", "O", "O", "O", "O", "O", "O", "O", "Ga", "Ga", "Ga", "Ga", "O", "O", "O", "O", "Ga", "Ga", "Ga", "Ga", "O", "O", "O", "O", "O", "O", "O", "O", "Ga", "Ga", "Ga", "Ga", "O", "O", "O", "O", "Ga", "Ga", "Ga", "Ga", "O", "O", "O", "O", "O", "O", "O", "O", "Ga", "Ga", "Ga", "Ga", "O", "O", "Ga", "Ga", "Ga", "O", "O", "Ga", "O", "O", "O", "O", "O", "O", "O", "O", "Al", "Al", "Al", "O", "Al", "Al", "Al", "Al", "Au", "Au", "Au", "Au", "Al", "Al", "Al", "Al", "Al", "Al", "Al", "Al", "Au", "Au", "Au", "Au", "Al", "Al", "Al", "Al", "Al", "Al", "Al", "Al", "Au", "Au", "Au", "Au"], "cartesian_positions_angstrom": [[-4.774, -9.173, -16.078], [-1.941, -9.11, -16.069], [-4.916, -6.034, -16.03], [-1.877, -12.108, -15.878], [-4.976, -2.848, -15.856], [-1.936, -6.009, -15.901], [-4.902, -12.122, -15.827], [-1.896, -2.934, -15.793], [-0.288, -7.665, -14.789], [-3.57, -4.524, -14.545], [-0.405, -1.303, -14.324], [-3.299, -10.575, -14.307], [-4.984, -9.149, -13.255], [-1.598, -9.169, -13.217], [-4.11, -2.688, -12.883], [-0.946, -3.413, -12.858], [-3.536, -1.019, -12.777], [-1.041, -5.226, -12.683], [-1.963, -0.121, -12.679], [-4.886, -12.056, -12.677], [-2.785, -5.229, -12.242], [-0.184, -6.79, -12.111], [-2.623, -3.289, -11.892], [-5.611, -2.885, -11.868], [-4.855, -8.047, -11.861], [-1.536, -8.045, -11.816], [-1.706, -12.15, -10.919], [-4.794, -12.027, -10.881], [-2.958, -5.912, -10.653], [-5.988, -6.09, -10.52], [-4.68, -8.84, -10.161], [-1.643, -8.848, -10.115], [-3.157, -9.875, -10.124], [-5.841, -2.86, -10.002], [-0.126, -9.869, -10.014], [-2.814, -2.923, -9.972], [-1.277, -3.828, -9.71], [-3.197, -11.801, -9.692], [-4.358, -3.837, -9.683], [-0.161, -11.784, -9.664], [-4.473, -5.738, -9.425], [-1.431, -5.716, -9.386], [-3.05, -1.414, -8.962], [-0.004, -1.398, -8.926], [-4.508, -7.606, -8.799], [-1.535, -7.587, -8.787], [-1.551, -11.63, -8.239], [-4.566, -11.63, -8.222], [-2.989, -5.528, -8.05], [-6.029, -5.541, -8.015], [-4.584, -1.218, -7.433], [-1.542, -1.224, -7.438], [-3.01, -7.444, -7.368], [-6.046, -7.434, -7.359], [-3.015, -9.369, -7.199], [-6.056, -9.357, -7.183], [-1.552, -3.141, -7.131], [-4.588, -3.133, -7.111], [-4.536, -10.341, -6.83], [-1.498, -10.344, -6.83], [-3.071, -4.147, -6.781], [-0.029, -4.143, -6.777], [-4.526, -7.082, -6.259], [-3.056, -0.887, -6.298], [-1.496, -7.082, -6.257], [-0.024, -0.878, -6.292], [-4.554, -10.778, -5.059], [-3.044, -4.64, -5.037], [-1.516, -10.78, -5.059], [-0.006, -4.637, -5.033], [-4.557, -7.505, -4.484], [-3.038, -1.377, -4.484], [-1.519, -7.505, -4.484], [0.0, -1.377, -4.484], [-4.557, -2.371, -4.196], [-3.038, -8.498, -4.196], [-1.519, -2.371, -4.196], [0.0, -8.498, -4.196], [-4.557, -4.28, -3.866], [-3.038, -10.408, -3.866], [-1.519, -4.28, -3.866], [0.0, -10.408, -3.866], [-4.557, -6.171, -3.178], [-3.038, -0.043, -3.178], [-1.519, -6.171, -3.178], [0.0, -0.043, -3.178], [-4.557, -10.242, -2.462], [-3.038, -4.115, -2.462], [-1.519, -10.242, -2.462], [0.0, -4.115, -2.462], [-4.557, -12.133, -1.775], [-3.038, -6.005, -1.775], [-1.519, -12.133, -1.775], [0.0, -6.005, -1.775], [-4.557, -1.787, -1.445], [-3.038, -7.915, -1.445], [-1.519, -1.787, -1.445], [0.0, -7.915, -1.445], [-4.557, -8.908, -1.156], [-3.038, -2.78, -1.156], [-1.519, -8.908, -1.156], [0.0, -2.78, -1.156], [-4.557, -5.652, -0.616], [-3.038, -11.78, -0.616], [-1.519, -5.652, -0.616], [0.0, -11.78, -0.616], [-4.557, -9.376, 0.616], [-3.038, -3.248, 0.616], [-1.519, -9.376, 0.616], [0.0, -3.248, 0.616], [-4.557, -6.119, 1.156], [-3.038, -12.247, 1.156], [-1.519, -6.119, 1.156], [0.0, -12.247, 1.156], [-4.557, -0.985, 1.445], [-3.038, -7.113, 1.445], [-1.519, -0.985, 1.445], [0.0, -7.113, 1.445], [-4.557, -2.894, 1.775], [-3.038, -9.022, 1.775], [-1.519, -2.894, 1.775], [0.0, -9.022, 1.775], [-4.557, -4.785, 2.462], [-3.038, -10.913, 2.462], [-1.519, -4.785, 2.462], [0.0, -10.913, 2.462], [-4.557, -8.857, 3.178], [-3.038, -2.729, 3.178], [-1.519, -8.857, 3.178], [0.0, -2.729, 3.178], [-4.557, -10.747, 3.866], [-3.038, -4.619, 3.866], [-1.519, -10.747, 3.866], [0.0, -4.619, 3.866], [-4.557, -0.401, 4.196], [-3.038, -6.529, 4.196], [-1.519, -0.401, 4.196], [0.0, -6.529, 4.196], [-4.557, -7.522, 4.484], [-3.038, -1.394, 4.484], [-1.519, -7.522, 4.484], [0.0, -1.394, 4.484], [-4.557, -4.248, 5.04], [-3.04, -10.388, 5.071], [-1.518, -4.249, 5.04], [0.001, -10.381, 5.053], [-4.551, -8.019, 6.278], [-3.044, -1.806, 6.282], [-1.522, -8.018, 6.281], [0.001, -1.816, 6.277], [-4.556, -4.724, 6.784], [-1.511, -4.724, 6.786], [-6.076, -10.823, 6.811], [-3.039, -10.83, 6.838], [-6.072, -5.731, 7.143], [-3.034, -5.71, 7.156], [-1.517, -11.792, 7.208], [-4.561, -11.788, 7.238], [-1.524, -1.456, 7.394], [-4.558, -1.456, 7.401], [-3.037, -7.632, 7.407], [-6.072, -7.664, 7.409], [-1.531, -3.365, 8.082], [-4.557, -3.375, 8.094], [-6.07, -9.55, 8.202], [-3.042, -9.54, 8.253], [-0.007, -1.268, 8.807], [-4.525, -7.461, 8.822], [-1.53, -7.471, 8.827], [-3.041, -1.285, 8.859], [-0.003, -3.182, 9.436], [-3.04, -3.172, 9.478], [-1.521, -9.339, 9.596], [-4.498, -9.325, 9.619], [-0.034, -5.072, 9.839], [-3.05, -5.084, 9.909], [-4.586, -6.051, 9.979], [-1.534, -6.081, 10.011], [-0.022, -12.206, 10.077], [-1.578, -11.232, 10.112], [-4.535, -11.246, 10.245], [-3.049, -0.101, 10.297], [-4.618, -2.804, 10.61], [-1.471, -2.875, 10.614], [-6.035, -8.854, 10.665], [-2.997, -8.864, 10.908], [-4.862, -6.546, 11.783], [-1.491, -6.68, 11.864], [-0.163, -0.625, 11.875], [-2.96, -1.202, 11.899], [-5.985, -7.904, 12.125], [-1.322, -2.001, 12.128], [-4.227, -2.531, 12.303], [-3.363, -4.134, 12.536], [-2.563, -8.205, 12.529], [-1.946, -5.17, 13.004], [-4.711, -5.236, 13.022], [-5.748, -11.671, 13.121], [-0.28, -3.534, 13.902], [-0.549, -9.494, 13.966], [-3.681, -0.413, 14.341], [-3.357, -6.702, 14.542], [-1.904, -11.216, 15.49], [-1.908, -1.997, 15.493], [-5.038, -8.218, 15.62], [-5.013, -2.115, 15.618], [-5.088, -11.048, 15.699], [-4.97, -5.072, 15.759], [-1.8, -5.005, 15.75], [-1.86, -8.269, 15.778], [-0.388, -0.51, 17.074], [-3.428, -9.785, 17.147], [-0.384, -6.619, 17.198], [-3.395, -3.501, 17.113], [-1.89, -8.233, 18.606], [-4.947, -5.021, 18.626], [-1.905, -1.992, 18.624], [-4.945, -11.294, 18.655], [-1.902, -11.282, 18.607], [-4.962, -8.235, 18.568], [-1.903, -5.042, 18.654], [-4.942, -2.003, 18.634], [-3.414, -0.503, 20.178], [-0.378, -9.765, 20.113], [-3.43, -6.652, 19.985], [-0.408, -3.501, 20.15]]}, "structure_relaxed_in_r2scan": {"lattice_angstrom": [[-6.077, 0.0, 0.0], [0.0, -12.256, 0.0], [-0.06, 0.886, 37.465]], "species": ["Al", "Al", "Al", "Al", "Al", "Al", "Al", "Al", "Au", "Au", "Au", "Au", "Al", "Al", "Al", "Al", "O", "O", "Al", "Al", "Al", "Al", "O", "O", "O", "O", "O", "O", "O", "O", "Ga", "Ga", "O", "Ga", "O", "Ga", "O", "Ga", "O", "Ga", "Ga", "Ga", "O", "O", "O", "O", "O", "O", "O", "O", "Ga", "Ga", "Ga", "Ga", "O", "O", "O", "O", "Ga", "Ga", "Ga", "Ga", "O", "O", "O", "O", "O", "O", "O", "O", "Ga", "Ga", "Ga", "Ga", "O", "O", "O", "O", "Ga", "Ga", "Ga", "Ga", "O", "O", "O", "O", "O", "O", "O", "O", "Ga", "Ga", "Ga", "Ga", "O", "O", "O", "O", "Ga", "Ga", "Ga", "Ga", "O", "O", "O", "O", "O", "O", "O", "O", "Ga", "Ga", "Ga", "Ga", "O", "O", "O", "O", "Ga", "Ga", "Ga", "Ga", "O", "O", "O", "O", "O", "O", "O", "O", "Ga", "Ga", "Ga", "Ga", "O", "O", "O", "O", "Ga", "Ga", "Ga", "Ga", "O", "O", "O", "O", "O", "O", "O", "O", "Ga", "Ga", "Ga", "Ga", "O", "O", "O", "O", "Ga", "Ga", "Ga", "Ga", "O", "O", "O", "O", "O", "O", "O", "O", "Ga", "Ga", "Ga", "Ga", "O", "O", "Ga", "Ga", "Ga", "O", "O", "Ga", "O", "O", "O", "O", "O", "O", "O", "O", "Al", "Al", "Al", "O", "Al", "Al", "Al", "Al", "Au", "Au", "Au", "Au", "Al", "Al", "Al", "Al", "Al", "Al", "Al", "Al", "Au", "Au", "Au", "Au", "Al", "Al", "Al", "Al", "Al", "Al", "Al", "Al", "Au", "Au", "Au", "Au"], "cartesian_positions_angstrom": [[-4.787, -9.131, -16.044], [-1.933, -9.073, -16.04], [-4.913, -6.042, -16.043], [-1.881, -12.134, -15.856], [-4.963, -2.831, -15.869], [-1.955, -6.001, -15.928], [-4.902, -12.136, -15.817], [-1.908, -2.925, -15.799], [-0.301, -7.608, -14.745], [-3.584, -4.536, -14.532], [-0.392, -1.34, -14.306], [-3.313, -10.566, -14.316], [-5.002, -9.145, -13.246], [-1.614, -9.149, -13.207], [-4.107, -2.677, -12.907], [-0.95, -3.405, -12.863], [-3.535, -1.01, -12.719], [-1.054, -5.209, -12.626], [-1.959, -0.091, -12.716], [-4.91, -12.069, -12.705], [-2.822, -5.247, -12.261], [-0.179, -6.781, -12.133], [-2.629, -3.264, -11.853], [-5.607, -2.888, -11.839], [-4.852, -8.052, -11.826], [-1.562, -8.025, -11.777], [-1.733, -12.139, -10.895], [-4.815, -12.021, -10.861], [-2.953, -5.883, -10.62], [-5.985, -6.099, -10.508], [-4.691, -8.846, -10.156], [-1.652, -8.844, -10.116], [-3.167, -9.87, -10.049], [-5.856, -2.865, -10.006], [-0.138, -9.859, -9.924], [-2.831, -2.921, -9.994], [-1.292, -3.812, -9.636], [-3.24, -11.809, -9.724], [-4.37, -3.822, -9.61], [-0.21, -11.788, -9.699], [-4.47, -5.729, -9.436], [-1.427, -5.708, -9.407], [-3.056, -1.423, -8.929], [-0.01, -1.402, -8.895], [-4.514, -7.605, -8.771], [-1.531, -7.584, -8.761], [-1.535, -11.634, -8.201], [-4.544, -11.633, -8.188], [-2.993, -5.532, -8.019], [-6.032, -5.54, -7.997], [-4.58, -1.211, -7.447], [-1.538, -1.218, -7.452], [-3.008, -7.431, -7.374], [-6.044, -7.426, -7.372], [-3.004, -9.351, -7.124], [-6.046, -9.342, -7.106], [-1.552, -3.128, -7.056], [-4.59, -3.121, -7.041], [-4.524, -10.342, -6.833], [-1.486, -10.346, -6.833], [-3.072, -4.142, -6.786], [-0.03, -4.14, -6.783], [-4.527, -7.072, -6.24], [-3.052, -0.886, -6.276], [-1.492, -7.072, -6.238], [-0.018, -0.876, -6.27], [-4.552, -10.763, -5.034], [-3.043, -4.629, -5.017], [-1.515, -10.765, -5.034], [-0.005, -4.628, -5.014], [-4.557, -7.505, -4.484], [-3.038, -1.377, -4.484], [-1.519, -7.505, -4.484], [0.0, -1.377, -4.484], [-4.557, -2.371, -4.196], [-3.038, -8.498, -4.196], [-1.519, -2.371, -4.196], [0.0, -8.498, -4.196], [-4.557, -4.28, -3.866], [-3.038, -10.408, -3.866], [-1.519, -4.28, -3.866], [0.0, -10.408, -3.866], [-4.557, -6.171, -3.178], [-3.038, -0.043, -3.178], [-1.519, -6.171, -3.178], [0.0, -0.043, -3.178], [-4.557, -10.242, -2.462], [-3.038, -4.115, -2.462], [-1.519, -10.242, -2.462], [0.0, -4.115, -2.462], [-4.557, -12.133, -1.775], [-3.038, -6.005, -1.775], [-1.519, -12.133, -1.775], [0.0, -6.005, -1.775], [-4.557, -1.787, -1.445], [-3.038, -7.915, -1.445], [-1.519, -1.787, -1.445], [0.0, -7.915, -1.445], [-4.557, -8.908, -1.156], [-3.038, -2.78, -1.156], [-1.519, -8.908, -1.156], [0.0, -2.78, -1.156], [-4.557, -5.652, -0.616], [-3.038, -11.78, -0.616], [-1.519, -5.652, -0.616], [0.0, -11.78, -0.616], [-4.557, -9.376, 0.616], [-3.038, -3.248, 0.616], [-1.519, -9.376, 0.616], [0.0, -3.248, 0.616], [-4.557, -6.119, 1.156], [-3.038, -12.247, 1.156], [-1.519, -6.119, 1.156], [0.0, -12.247, 1.156], [-4.557, -0.985, 1.445], [-3.038, -7.113, 1.445], [-1.519, -0.985, 1.445], [0.0, -7.113, 1.445], [-4.557, -2.894, 1.775], [-3.038, -9.022, 1.775], [-1.519, -2.894, 1.775], [0.0, -9.022, 1.775], [-4.557, -4.785, 2.462], [-3.038, -10.913, 2.462], [-1.519, -4.785, 2.462], [0.0, -10.913, 2.462], [-4.557, -8.857, 3.178], [-3.038, -2.729, 3.178], [-1.519, -8.857, 3.178], [0.0, -2.729, 3.178], [-4.557, -10.747, 3.866], [-3.038, -4.619, 3.866], [-1.519, -10.747, 3.866], [0.0, -4.619, 3.866], [-4.557, -0.401, 4.196], [-3.038, -6.529, 4.196], [-1.519, -0.401, 4.196], [0.0, -6.529, 4.196], [-4.557, -7.522, 4.484], [-3.038, -1.394, 4.484], [-1.519, -7.522, 4.484], [0.0, -1.394, 4.484], [-4.556, -4.257, 5.018], [-3.039, -10.398, 5.045], [-1.517, -4.26, 5.02], [0.001, -10.394, 5.029], [-4.544, -8.022, 6.256], [-3.042, -1.813, 6.261], [-1.516, -8.02, 6.26], [0.004, -1.816, 6.26], [-4.551, -4.72, 6.788], [-1.505, -4.721, 6.793], [-6.077, -10.82, 6.812], [-3.038, -10.82, 6.84], [-6.065, -5.738, 7.068], [-3.028, -5.718, 7.079], [-1.519, -11.804, 7.134], [-4.557, -11.796, 7.162], [-1.524, -1.463, 7.409], [-4.552, -1.46, 7.415], [-3.027, -7.634, 7.418], [-6.062, -7.667, 7.423], [-1.523, -3.357, 8.059], [-4.556, -3.367, 8.072], [-6.068, -9.54, 8.17], [-3.032, -9.528, 8.22], [0.002, -1.256, 8.787], [-4.513, -7.449, 8.788], [-1.515, -7.457, 8.799], [-3.035, -1.28, 8.822], [0.008, -3.184, 9.453], [-3.034, -3.169, 9.512], [-1.49, -9.329, 9.612], [-4.458, -9.322, 9.641], [-0.036, -5.083, 9.755], [-3.042, -5.096, 9.827], [-4.586, -6.051, 9.986], [-1.526, -6.093, 10.044], [-0.006, -12.212, 10.106], [-1.56, -11.236, 10.042], [-4.513, -11.251, 10.167], [-3.026, -0.102, 10.301], [-4.602, -2.8, 10.6], [-1.463, -2.865, 10.589], [-5.998, -8.831, 10.636], [-2.957, -8.862, 10.863], [-4.898, -6.537, 11.748], [-1.518, -6.676, 11.848], [-0.168, -0.64, 11.861], [-2.951, -1.206, 11.844], [-5.91, -7.977, 12.19], [-1.331, -2.036, 12.16], [-4.247, -2.525, 12.342], [-3.373, -4.16, 12.479], [-2.527, -8.257, 12.556], [-1.967, -5.183, 13.012], [-4.746, -5.223, 13.013], [-5.77, -11.752, 13.189], [-0.303, -3.543, 13.917], [-0.581, -9.574, 13.947], [-3.675, -0.479, 14.34], [-3.411, -6.745, 14.486], [-1.922, -11.237, 15.527], [-1.897, -2.024, 15.488], [-5.085, -8.236, 15.59], [-5.043, -2.128, 15.632], [-5.069, -11.095, 15.719], [-4.972, -5.091, 15.744], [-1.873, -5.042, 15.729], [-1.88, -8.273, 15.729], [-0.408, -0.504, 17.08], [-3.45, -9.744, 17.125], [-0.42, -6.635, 17.158], [-3.417, -3.497, 17.095], [-1.893, -8.24, 18.586], [-4.978, -5.025, 18.595], [-1.916, -2.003, 18.604], [-4.97, -11.28, 18.645], [-1.916, -11.267, 18.609], [-5.009, -8.234, 18.561], [-1.916, -5.032, 18.614], [-4.967, -2.014, 18.614], [-3.435, -0.505, 20.1], [-0.403, -9.761, 20.113], [-3.455, -6.652, 19.915], [-0.43, -3.515, 20.119]]}}], "notes_on_the_results": {"notes": ["in cell 1 one or more of the contact's atoms have at least four O neighbours, as in their oxide, which the mixed layer's thickness can miss; the barrier is that of this reacted interface", "in cell 1 the two interfaces together hold much more O than the semiconductor's formula gives, as the search could add and remove atoms; a real contact with less O to draw on could have another barrier", "at electron barriers under 0.31 eV the Fermi level is inside r²SCAN's own conduction band, whose electrons may hold the barrier up", "a negative interface energy may mean that the two crystals gain by reacting, or may come from where a free chemical potential was put in its range. The barrier is that of the arrangements found, and another search could give a different one", "the search could add or remove atoms at the chemical potentials given, as if from a reservoir, and the interface energy includes what that gained; had the two crystals been their only source, with pure elements left over, the same cells would give −0.03 J/m², or less if those elements reacted in turn", "the valence edge is the highest level on the k-mesh, without spin–orbit coupling, so the gap and the hole barrier may be a little over this method's converged values"]}, "run_times": ["structure search with the learned potential PET-MAD, 4 runs (226 to 234 atoms): 920 to 1,020 s each on 16 vCPUs (AMD EPYC).", "r²SCAN relaxation (226 atoms): 272 s on 16 vCPUs (Intel Xeon).", "r²SCAN single point (226 atoms): 1,003 s on 16 vCPUs (Intel Xeon)."]}